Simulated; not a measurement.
{"formula": "K6Yb3P5S20", "space_group": "C2/c", "property": "a calculation that gave no result", "of": "relaxed structure and ground state", "method": {"name": "r²SCAN+D3", "program": "dft", "in_general": "The crystal is relaxed with density functional theory in a plane-wave PAW code, using r²SCAN+D3, with spin. That is r²SCAN, a meta-GGA functional, with the D3(BJ) correction for dispersion forces. DFT starts from a learned potential's guess (PET-MAD or PET-OMat) where that lies near the starting structure, and from the starting structure too where the guess goes far. A few collinear magnetic orders are tried wherever a moment survives, and the relaxation keeps the starting symmetry unless such an order lowers it. All this is at 0 K, for perfectly ordered crystals, without zero-point energy, spin–orbit coupling or a Hubbard U. D3 adds an attraction between pairs of atoms, whose strength goes by their elements and their numbers of neighbours. It is used with Becke–Johnson damping and without its three-body term. D4 has one, but its pair terms differ too, since they depend on charges and have other fitted numbers. In the binding between layers, chains or molecules, that difference outweighed the triples in about half of 38 crystals that we compared. For some elements the pairs' strength can change abruptly with the number of neighbours, which put steps of up to 75 meV per atom in the energies of their measured crystals as we scaled the cells. Such steps turned up with Cr, Mn, Fe, Co, Ni, Ge, Mo, Tc, Ru, Pd, In, Sn, W, Re, Tl and Pb, though seldom with some of them."}, "notes": ["Its times may leave out other runs that it had begun."], "structure": {"relaxed_in": null, "starting_structure": "a measured one from the Crystallography Open Database", "before_relaxation": {"space_group": "C2/c", "cell": {"a": 27.12, "b": 12.551, "c": 25.193, "beta": 118.94}, "sites": [["K", "8f", 0.0308, 0.1786, 0.0217], ["K", "8f", 0.0686, 0.2107, 0.2303], ["K", "8f", 0.0722, 0.2054, 0.732], ["K", "8f", 0.1682, 0.3326, 0.577], ["K", "8f", 0.1779, 0.4018, 0.3624], ["K", "8f", 0.2178, 0.2899, 0.0736], ["Yb", "8f", 0.0141, 0.4903, 0.8775], ["Yb", "8f", 0.125, 0.0062, 0.4374], ["Yb", "8f", 0.2327, 0.0302, 0.2434], ["P", "8f", 0.0674, 0.2624, 0.4078], ["P", "8f", 0.0831, 0.2621, 0.9056], ["P", "8f", 0.1267, 0.4623, 0.69], ["P", "8f", 0.1697, 0.0006, 0.5947], ["P", "8f", 0.1773, 0.0278, 0.3362], ["S", "8f", 0.021, 0.1267, 0.3848], ["S", "8f", 0.0341, 0.1338, 0.8969], ["S", "8f", 0.0454, 0.356, 0.4604], ["S", "8f", 0.0503, 0.3509, 0.332], ["S", "8f", 0.0505, 0.3483, 0.8263], ["S", "8f", 0.0679, 0.3733, 0.6204], ["S", "8f", 0.0821, 0.4445, 0.2177], ["S", "8f", 0.0863, 0.3658, 0.9706], ["S", "8f", 0.0935, 0.0479, 0.5278], ["S", "8f", 0.0951, 0.0302, 0.3158], ["S", "8f", 0.1503, 0.2248, 0.4515], ["S", "8f", 0.1599, 0.2024, 0.9277], ["S", "8f", 0.163, 0.1311, 0.1393], ["S", "8f", 0.1736, 0.4496, 0.1634], ["S", "8f", 0.1819, 0.3695, 0.7601], ["S", "8f", 0.1911, 0.1003, 0.7954], ["S", "8f", 0.1958, 0.1628, 0.3013], ["S", "8f", 0.2087, 0.1166, 0.6585], ["S", "8f", 0.2154, 0.0325, 0.0523], ["S", "8f", 0.2264, 0.0249, 0.4279]]}}, "notes_on_the_results": {"notes": ["It was stopped before it finished."]}, "run_times": {"this_calculation": ["The learned potential PET-MAD, first guess at the structure, which DFT may not use (136 atoms): 44 s on 4 vCPUs (AMD EPYC).", "r²SCAN+D3 single point, with its SCF unconverged, 58 runs (136 atoms, spin-polarised): from 11 min (4 k-points, light settings) to 3.8 h (12 k-points) on 16 vCPUs, summing to 34 h.", "r²SCAN+D3 single point, with its SCF unconverged, 4 runs (136 atoms, 24 k-points, spin-polarised): 67 min to 2.1 h each on 32 vCPUs (AMD EPYC), summing to 6.5 h.", "r²SCAN+D3 single point, 56 runs (136 atoms, spin-polarised): from 10 min to 3.8 h (both of those: 4 k-points, light settings) on 32 vCPUs, summing to 91 h.", "r²SCAN+D3 single point, 10 runs (136 atoms, 4 k-points, light settings): from 2.2 min to 24 min (spin-polarised) on 16 vCPUs (AMD EPYC), summing to 2.3 h.", "r²SCAN+D3 relaxation, with its SCF unconverged (136 atoms, 3 k-points, spin-polarised): 31 min on 16 vCPUs (Intel Xeon).", "r²SCAN+D3 relaxation, with its SCF unconverged (136 atoms, 12 k-points, spin-polarised): 23 min on 32 vCPUs (AMD EPYC).", "r²SCAN+D3 relaxation, 2 runs (136 atoms, spin-polarised): 1.7 h (3 k-points, 6 steps) and 7.0 h (12 k-points, 9 steps) on 32 vCPUs (AMD EPYC).", "r²SCAN+D3 single point, out of memory, 5 runs (136 atoms, spin-polarised): from 1 s (4 k-points, light settings) to 4 s (24 k-points) on 32 vCPUs, summing to 10 s.", "Together these used 4009 vCPU-hours."]}}